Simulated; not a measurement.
{"formula": "Ba2ZnTeO6", "space_group": "R-3m", "property": "orbital make-up of the electronic states", "method": {"name": "r²SCAN, with Löwdin's projections of the states", "program": "our DFT code", "known_error": "In our tests on 61 crystals, our DFT code and VASP agreed within 0.05 eV on a centre and 1 point on a share nine times in ten, but another choice of orbitals often changes a share by 10 to 60% of itself, and typically moves a centre by 0.1 eV, or by 0.3 for an early metal's d and 0.7 for a metal's p."}, "notes": ["Our DFT code projects the states on free atoms' orbitals, made orthogonal by Löwdin's method, and our own script averages over energy, so counts and shares are approximate.", "A shell's centre is the mean energy of the middle 80% of its filled states, over all its element's atoms, and its marks are the means around their 10% and 90% points. Its count includes its share of the bonds, so a formally empty shell has one too.", "What a shell has below the lowest energy that is counted, as in the 2s bands of N, O and F, is left out, so its count can be short.", "In our tests against measurement (in arXiv:1505.05245 and arXiv:2007.11150), r²SCAN put the d states of Zn and Cd 1.6 to 3.2 eV too high.", "Energies are from the valence-band top, and states are counted down to −12 eV, or −17 for Ba 5p, Zn 3d and Te 5s. A shell may have gaps between its marks, so its centre is a mean and needn't be a level. Weight in a distant band can pull a mark far out, and the centre too.", "The shares of the highest filled and the lowest empty state are means over any states that are degenerate with them. Those within 0.3 eV can differ, since a flatter band nearby can outweigh that state.", "The empty d shell of Ba is projected on for the shares, and not for the counts.", "The d shell of Ba is wide enough to take in part of the neighbours' states, so its weight in the filled states can be too high.", "These states are calculated without spin–orbit coupling, which would split Ba 5p and Te 5p.", "The remaining notes are on the crystal's structure and ground state.", "The gap in r²SCAN is typically 20 to 30% too narrow, by our tests."], "caution": "Some of these results are doubtful; see the notes after them.", "values": {"filled_shells": {"Ba 5p": {"electrons_per_atom": 5.9, "centre_eV": -10.6, "lower_mark_eV": -10.9, "upper_mark_eV": -9.6}, "Zn 3d": {"electrons_per_atom": 9.9, "centre_eV": -4.52, "lower_mark_eV": -5.5, "upper_mark_eV": -2.5}, "Te 5s": {"electrons_per_atom": 0.7, "centre_eV": -9.07, "lower_mark_eV": -10.4, "upper_mark_eV": -7.5}, "Te 5p": {"electrons_per_atom": 1.2, "centre_eV": -5.14, "lower_mark_eV": -6.2, "upper_mark_eV": -3.1}, "O 2p": {"electrons_per_atom": 5.2, "centre_eV": -2.03, "lower_mark_eV": -5.7, "upper_mark_eV": -0.4}}, "shares_within_0.3_eV_of_the_valence_band_top_percent": {"O 2p": 92, "Zn 3d": 5, "Ba 5d": 1, "the rest": 1}, "shares_within_0.3_eV_of_the_conduction_band_bottom_percent": {"O 2p": 30, "Te 5s": 23, "the rest": 46}, "shares_of_the_highest_filled_state_percent": {"O 2p": 92, "Zn 3d": 7, "the rest": 1}, "shares_of_the_lowest_empty_state_percent": {"O 2p": 26, "Te 5s": 22, "the rest": 51}}, "structure": {"cell": {"a": 5.836, "c": 28.713}, "sites": [["Ba", "6c", 0, 0, 0.1276], ["Ba", "6c", 0, 0, 0.2812], ["Zn", "6c", 0, 0, 0.4032], ["Te", "3a", 0, 0, 0], ["Te", "3b", 0, 0, 0.5], ["O", "18h", 0.1531, 0.8469, 0.4598], ["O", "18h", 0.1552, 0.8448, 0.0391]], "relaxed_in": "r²SCAN", "starting_structure": "a calculated one from the Materials Cloud three-dimensional crystals database, as copied in the data set Massive Atomic Diversity"}, "ground_state": {"method": "r²SCAN", "program": "our DFT code", "energy_above_hull_meV_per_atom": 0, "magnetic_order": "none"}, "notes_on_the_results": {"notes": ["The highest energy at which Ba 5p holds most of the states is −10.24 eV, and the next band begins 0.35 eV above that.", "The rest of the states lies in shells that aren't named, such as most elements' outer s, or in no orbital, as between the atoms. At the conduction-band bottom it is so large that the named shells are a poor description. Most metals' empty p shells aren't projected on, so their neighbours' counts and shares take in part of that weight."]}, "run_times": {"this_property": ["Our DFT code, r²SCAN single point with density of states, 2 runs (20 atoms, 5×5×5 k-mesh, 11×11×11 k-mesh for the density of states): 20 to 28 s each on 16 vCPUs (AMD EPYC).", "Of these, the runs added for the analysis of the shells (methods run: r²SCAN) used 5.3 vCPU-minutes.", "Of these, the runs added for the analysis of the band edges (methods run: r²SCAN) used 7.5 vCPU-minutes.", "A calculation may also rest on runs that weren't added for it."]}}